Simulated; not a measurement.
{"formula": "Ba5PdI4", "space_group": "C2/m", "property": "band gap", "method": {"name": "HSE06, without phonons or spin–orbit coupling", "program": "dft", "known_error": "In our tests HSE06 left no gap in two magnets that are measured to have one of about 1 eV or more."}, "notes": ["The calculation keeps the crystal's symmetry, so it could miss a gap that needs orbitals or charges to order, or atoms to pair.", "The remaining notes are on the crystal's structure and ground state.", "Without a U, r²SCAN+rVV10 can turn an insulating oxide or halide with moments into a metal.", "r²SCAN+rVV10 can give a metal moments that are too large, or that the real one lacks, and can choose the wrong order."], "caution": "The crystal's structure or ground state is in some doubt; see the notes after the results.", "structure": {"cell": {"a": 15.166, "b": 6.905, "c": 10.826, "beta": 132.69}, "sites": [["Ba", "2a", 0, 0, 0], ["Ba", "4i", 0.2268, 0, 0.8376], ["Ba", "4i", 0.4129, 0, 0.6551], ["Pd", "2b", 0, 0.5, 0], ["I", "4i", 0.0975, 0, 0.413], ["I", "4i", 0.3143, 0, 0.2453]], "relaxed_in": "r²SCAN+rVV10", "starting_structure": "a calculated one from the Alexandria database"}, "values": {"band_gap_eV": 0.0, "sizes_of_the_largest_moments_within_atomic_spheres_μB": {"Ba": 0.17}}, "ground_state": {"method": "r²SCAN+rVV10", "program": "dft", "energy_above_hull_meV_per_atom": 8, "band_gap_eV": 0.0, "band_gap_with_spin_orbit_eV": 0.0, "magnetic_order": "antiferromagnetic"}, "notes_on_the_results": {"notes": ["The remaining notes are on the crystal's structure and ground state.", "The crystal's relaxation began in space group I4/m with 10 atoms in the primitive cell, and didn't keep that symmetry."]}, "run_times": {"this_property": ["HSE06 single point with band energies (20 atoms, 15 k-points, bands at 10 k-points, spin-polarised): 2.5 min on 32 vCPUs (Intel Xeon).", "PBEsol+U single point (20 atoms, 5 k-points, spin-polarised): 38 s on 4 vCPUs (Intel Xeon).", "HSE06 single point (20 atoms, 15 k-points, spin-polarised): 42 s on 32 vCPUs (Intel Xeon).", "Together these used 1.7 vCPU-hours."]}}